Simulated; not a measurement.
{"formula": "HfZr3O", "space_group": "Pm-3m", "property": "surface energy and work function", "of": {"face": "(1 1 1)", "termination": "half a plane of O, with HfZr3 at 1.31 Å beneath it as cut"}, "method": {"name": "r²SCAN on a slab", "program": "dft", "known_error": "In our r²SCAN tests, work functions were 0.2 eV too low on average and up to 0.7 (37 faces of 16 crystals), and five elements' mean surface energies within 21% of measurement; compounds' are untested."}, "notes": ["The surface stress is rough: in our test on one face of a metal, it went from 0.8 to 1.9 N/m with the mesh and the thickness.", "The cut leaves half of one plane on each side, and a face that ends in a whole plane can have very different values.", "The cut breaks 16.9 Hf–Zr (3.21 Å), 16.9 Zr–Zr (3.21 Å) and 8.4 Zr–O (2.27 Å) bonds per nm², for the two new faces together.", "The slab is bare and stoichiometric. A learned potential (PET-OMat) chose its cut and starting positions, from which r²SCAN relaxed it. A reconstruction may have been missed, and no other thickness was tried.", "The values leave out spin–orbit coupling."], "structure": {"cell": {"a": 4.534}, "sites": [["Hf", "1a", 0, 0, 0], ["Zr", "3c", 0, 0.5, 0.5], ["O", "1b", 0.5, 0.5, 0.5]], "relaxed_in": "r²SCAN", "starting_structure": "a calculated one from the Alexandria database", "slab": {"atoms": 60, "thickness_A": 15.7, "surface_cell": {"a": 6.41, "b": 11.11, "gamma": 90.0}}}, "values": {"surface_energy_J_per_m2": 1.87, "work_function_eV": 4.24, "tensile_surface_stress_averaged_over_directions_N_per_m": 0.9, "outer_atoms_move_out_from_slab_middle_A": {"O": -0.41}}, "ground_state": {"method": "r²SCAN", "program": "dft", "energy_above_hull_meV_per_atom": 38, "magnetic_order": "none"}, "notes_on_the_results": {"notes": ["Another cut of this face gives 1.87 J/m², as the mean of its two sides."]}, "run_times": {"this_property": ["The learned potential PET-OMat, first guess at the structure, which DFT may not use (5 atoms): 7 s on 4 vCPUs (AMD EPYC).", "The learned potential PET-OMat, screening and relaxations of candidate slabs, 3 runs (at most 112 atoms): from 35 s (1 face) to 1.7 min (7 faces) on 16 vCPUs (AMD EPYC), summing to 3.0 min.", "r²SCAN relaxation in a fixed cell, 2 runs (cell with vacuum): 74 s (15 atoms, 64 k-points, 5 steps) and 76 s (30 atoms, 36 k-points, 6 steps) on 4 vCPUs (Intel Xeon).", "r²SCAN relaxation in a fixed cell (60 atoms, 24 k-points, cell with vacuum, 5 steps): 2.1 min on 16 vCPUs (AMD EPYC).", "r²SCAN single point, 4 runs: from 13 s (5 atoms, 2,160 k-points) to 98 s (10 atoms, 1,125 k-points) on 4 vCPUs, summing to 3.5 min.", "r²SCAN single point, 2 runs (cell with vacuum): 87 s (30 atoms, 81 k-points) and 2.1 min (60 atoms, 45 k-points) on 16 vCPUs (AMD EPYC).", "r²SCAN relaxation in a fixed cell, 2 runs (cell with vacuum): 55 s (25 atoms, 48 k-points, 5 steps) and 67 s (50 atoms, 24 k-points, 6 steps) on 16 vCPUs (AMD EPYC).", "r²SCAN single point, 3 runs: from 23 s (10 atoms, 1,134 k-points) to 78 s (50 atoms, 54 k-points, cell with vacuum) on 16 vCPUs (AMD EPYC), summing to 2.6 min.", "r²SCAN single point (5 atoms, 2,268 k-points): 40 s on 4 vCPUs (AMD EPYC).", "Together these used 4.0 vCPU-hours.", "These runs were for 5 cuts of its faces together."]}}